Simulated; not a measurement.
{"reaction": "ScF3 + NH3 → ScF2(NH2) + HF", "what": "Exchange of F in scandium trifluoride with NH3, in the gas", "ligands": {"NH2": "amido"}, "about": "Each species is calculated as one uncharged molecule in vacuum, in its lowest form found, whatever its form in a real solid, liquid or vapour. Molecules are chosen to fill series, and some have never been made.", "series": ["Exchange of F in MF3 with NH3, in the gas", "Exchange of X in ScX3 with NH3, in the gas"], "method": {"program": "The DFT code, in Gaussian basis sets, with all electrons and scalar relativity (X2C).", "structures": "Shapes, conformers and spins were searched with the learned potential OrbMol-v2. The lowest few of each spin were then relaxed in PBE0-D3(BJ), which also gave the harmonic vibrations. That used x2c-TZVPPall on C and H, and the energies' basis on other atoms.", "energies": "Single points on those structures, each with a search for lower electronic states, in x2c-TZVPPall (quadruple zeta from K on) with added diffuse functions, and with no counterpoise correction. Open shells are unrestricted, and so is a singlet where that lowers it. Each species has the spin that is lowest in ωB97M-V, which is the main method. ωB97M(2) is a double hybrid.", "CCSD(T)": "On restricted Hartree–Fock orbitals, in x2c-TZVPPall, plus MP2's change on going to x2c-QZVPPall with added diffuse functions. Hf to Hg instead have cc-pwCVTZ-PP and cc-pwCVQZ-PP, with core potentials. The valence is correlated, with any shells just under it, and the rest is frozen. It isn't extrapolated to a complete basis.", "thermal_terms": "An ideal gas at 1 bar, of rigid rotors with PBE0-D3(BJ)'s unscaled harmonic vibrations. The entropy of modes under about 100 cm⁻¹ is damped by Grimme's formula. Only one conformer counts, so entropies and free energies of floppy molecules are rough. All the methods share these terms, and the spin–orbit shift.", "charges_and_bond_orders": "Intrinsic charges and spin populations come from the DFT code's own form of intrinsic atomic orbitals, and bond orders are Wiberg–Mayer indices in similar orbitals.", "spin_orbit_coupling": "Only degenerate radicals' first-order lowering is counted, from their PBE0 orbitals, or for a free atom from the DFT code's built-in PBE atom."}, "check_against_measurements": "This reaction counts as unchecked, as the check had too few cases like it. On 30 measured exchange enthalpies (nearly all the mean, per ligand, of replacing all of a centre's halides, methyls or hydrides with HF or water), ωB97M-V is off by a mean of 5 kJ/mol (11%), and passes the marks that were set beforehand.", "check_of_the_search": "Of 139 random reactions that were searched again, with 2.5 times the effort and other random starts, 0 of 263 species and 2 of 32 saddles came out over 4 kJ/mol lower. The largest fall in a barrier was 41 kJ/mol (13%). The reaction enthalpies moved by a mean of 0.1 kJ/mol (0.04%). That leaves out 1 whose repeat hadn't ended.", "products_less_reactants": {"enthalpy_at_298_K_kJ_per_mol": {"ωB97M-V": 115.2, "PBE0-D3(BJ)": 112.6, "r²SCAN-D4": 119.3, "ωB97M(2)": 117.1, "CCSD(T)": 110.3}, "agreement": "The 5 values agree on its sign. They span 9 kJ/mol, or 8% of ωB97M-V's.", "its_parts_kJ_per_mol": {"ωB97M-V electronic energy": 120.2, "spin–orbit shift": 0.0, "PBE0-D3(BJ) zero-point energy": -6.0, "heating to 298 K": 1.0}, "PBE0-D3(BJ)_entropy_at_298_K_J_per_mol_K": 2, "ωB97M-V_Gibbs_energy_at_1_bar_kJ_per_mol": {"298 K": 115, "500 K": 113, "700 K": 111}, "D3(BJ)_dispersion's_part_of_PBE0's_value_kJ_per_mol": -2.0}, "barrier": {"path": "One step, in the reactant's spin, in which one molecule of the co-reactant binds to the centre, and passes a hydrogen to the leaving ligand's donor atom. No other mechanism was searched, and one may be faster. Any complex of the two reactants isn't calculated here. Where a Lewis acid meets a base such as NH3 or H2O, the barrier from their complex can be higher by 100 kJ/mol or more.", "no_result": "The learned potential OrbMol-v2 found a saddle point, but neither PBE0-D3(BJ) nor ωB97M-V gave one from it that joins these reactants and products. That doesn't show that there is none."}, "species": [{"species": "ScF3", "name": "scandium trifluoride", "formula": "F3Sc", "spin": "singlet", "starts_relaxed": {"by the learned potential": 16, "by DFT, until clearly higher": 3}, "in_PBE0-D3(BJ)": {"bonds_to_the_centre": [{"ligand": "F", "count": 3, "distances_Å": {"Sc–F": 1.838}, "bond_order": 0.78, "relaxed_force_constant_N_per_m": 362, "ligand's_intrinsic_charge_e": -0.56}], "angles_degrees": {"F–Sc–F": [120]}, "centre's_charge_e": {"intrinsic": 1.68, "Bader": 2.2}, "dipole_moment_D": 0.0, "highest_filled_level_eV": -11.2, "orbital_gap_eV": 8.62, "zero_point_energy_kJ_per_mol": 14.9, "entropy_at_298_K_J_per_mol_K": 298, "strongest_harmonic_infrared_bands_[cm⁻¹,km/mol]": [[168, 29], [723, 611]], "atoms_Å": "Sc 0.000 0.000 0.000; F 0.886 -1.075 -1.199; F 0.022 1.825 -0.213; F -0.907 -0.750 1.411"}}, {"species": "NH3", "name": "ammonia", "formula": "H3N", "smiles": "N", "spin": "singlet"}, {"species": "ScF2(NH2)", "name": "amidodifluoroscandium", "formula": "H2F2NSc", "spin": "singlet", "starts_relaxed": {"by the learned potential": 24, "by DFT, until clearly higher": 3}, "in_PBE0-D3(BJ)": {"bonds_to_the_centre": [{"ligand": "F", "count": 2, "distances_Å": {"Sc–F": 1.849}, "bond_order": 0.76, "relaxed_force_constant_N_per_m": 341, "ligand's_intrinsic_charge_e": -0.57}, {"ligand": "NH2", "count": 1, "distances_Å": {"Sc–N": 1.97}, "bond_order": 1.01, "relaxed_force_constant_N_per_m": 295, "ligand's_intrinsic_charge_e": -0.43}], "angles_degrees": {"F–Sc–F": [124], "F–Sc–N": [118]}, "centre's_charge_e": {"intrinsic": 1.57, "Bader": 2.13}, "dipole_moment_D": 2.11, "highest_filled_level_eV": -7.61, "orbital_gap_eV": 5.65, "zero_point_energy_kJ_per_mol": 74.8, "entropy_at_298_K_J_per_mol_K": 319, "strongest_harmonic_infrared_bands_[cm⁻¹,km/mol]": [[534, 187], [692, 272], [716, 308], [1544, 42], [3551, 25]], "atoms_Å": "Sc 0.000 0.000 0.000; F 0.264 -1.682 -0.721; F 1.231 1.374 -0.131; N -1.684 0.347 0.961; H -1.953 1.217 1.403; H -2.440 -0.310 1.107"}}, {"species": "HF", "name": "hydrogen fluoride", "formula": "HF", "smiles": "F", "spin": "singlet"}], "run_times": ["search over shapes, conformers and spins, with the learned potential OrbMol-v2, 4 runs (2 to 6 atoms): 10 to 31 s each on 4 vCPUs (AMD EPYC).", "PBE0-D3(BJ) relaxations and vibrations, in the DFT code, 4 runs (2 to 6 atoms): 4 to 158 s each on 4 vCPUs (AMD EPYC).", "single points in four functionals, with PBE0's charges and bond orders, in the DFT code, 4 runs (2 to 6 atoms): 9 to 46 s each on 4 vCPUs (AMD EPYC).", "CCSD(T) in a triple-zeta basis, and MP2 in a quadruple-zeta one, in the DFT code, 2 runs (4 to 6 atoms): 18 to 22 s each on 8 vCPUs (AMD EPYC).", "CCSD(T) in a triple-zeta basis, and MP2 in a quadruple-zeta one, in the DFT code, 2 runs (2 to 4 atoms): 3 s each on 4 vCPUs (AMD EPYC).", "search for the saddle point, with the learned potential OrbMol-v2 (8 atoms): 116 s on 4 vCPUs (AMD EPYC).", "PBE0-D3(BJ) saddle search and vibrations, in the DFT code (8 atoms): 175 s on 4 vCPUs (AMD EPYC).", "ωB97M-V saddle search, relaxations and vibrations, in the DFT code (8 atoms): 357 s on 8 vCPUs (AMD EPYC)."]}